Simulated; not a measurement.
{"formula": "Ga2V3O8", "space_group": "C2/c", "property": "refractive index and optical absorption", "method": {"name": "r²SCAN+U by independent particles, moved to HSE06's gap, without excitons, local fields, phonons or spin–orbit coupling", "program": "dft", "known_error": "We have no test on magnets, and in our tests on 54 other crystals with direct gaps over 1.2 eV, it missed the refractive index measured below the gap by 3% on average."}, "notes": ["HSE06 can hold up moments and open a false gap in a compound that is really a metal, as many with one d electron or a mixed valence are.", "The onsets share the error of HSE06's gap. In our tests on seven magnetic oxides of Ti or V, HSE06's gap was 0.9 to 2.2 eV wider than the measured one.", "Coordinates of k are in the reciprocal axes of the conventional cell.", "The remaining notes are on the crystal's structure and ground state.", "In our tests on oxides, the gap in r²SCAN with a U missed measured ones by 0.5 eV on average, and was about as often too wide as too narrow.", "r²SCAN+U can choose the wrong magnetic order, or give one to a crystal that really has none.", "With a U, an order of the d orbitals can distort a crystal far more than it really does."], "caution": "Some of these results are doubtful; see the notes after them.", "values": {"refractive_index_at_long_wavelengths": 2.18, "electronic_permittivity": 4.75, "refractive_index_at_589_nm": 2.35, "refractive_index_at_589_nm_by_polarisation": {"along b": 2.18, "at 43° from a": 2.24, "at 43° from c": 2.62}, "birefringence_at_long_wavelengths": 0.153, "birefringence_at_589_nm": 0.436, "abbe_number": null, "onset_of_direct_absorption_at_1_per_μm_eV": 2.0, "onset_above_band_gap_eV": 0.16, "onset_of_direct_absorption_at_10_per_μm_eV": 2.23, "direct_absorption_at_589_nm_per_μm": 4.6, "efficiency_of_an_ideal_solar_cell_0.5_μm_thick_by_direct_absorption_percent": 20.2}, "structure": {"cell": {"a": 5.902, "b": 11.497, "c": 8.255, "beta": 90.3}, "sites": [["Ga", "8f", 0.2472, 0.129, 0.3867], ["V", "4c", 0.25, 0.25, 0], ["V", "4e", 0, 0.3897, 0.25], ["V", "4e", 0, 0.8833, 0.25], ["O", "8f", 0.002, 0.3659, 0.4753], ["O", "8f", 0.0062, 0.1333, 0.9864], ["O", "8f", 0.24, 0.4974, 0.2397], ["O", "8f", 0.2488, 0.2582, 0.2464]], "relaxed_in": "r²SCAN+U (U = 1 eV on V)", "starting_structure": "a calculated one from the Alexandria database"}, "ground_state": {"method": "r²SCAN+U", "program": "dft", "energy_above_hull_meV_per_atom": 27, "magnetic_order": "ferrimagnetic", "kind_of_order_is_decided_in_this_method": false}, "notes_on_the_results": {"notes": ["Every transition is moved up by 1.30 eV, which makes the least direct gap 2.00 eV, as in HSE06. The band gap in HSE06 is 1.84 eV, and without a phonon or the flip of a spin nothing is absorbed between the two.", "The transition across r²SCAN+U's least direct gap, at a point near k = (0.31, 0.01, 0.27), is weak: its Kane energy 2|p|²/m is 0.01 eV, as a mean over polarisations. No transition at that point up to 3.0 eV higher has a mean Kane energy of 1 eV.", "Up to 9 eV, the mean ε₂, smoothed, has peaks of 1.6 at 2.3 eV, 0.87 at 3.0 eV and 3.4 at 5.3 eV.", "Light of 589 nm lies above the direct gap, so the index there is the real part of a complex one, which we haven't tested and which can change fast with the wavelength. The mean index doesn't rise from 656 nm to 486, where it is 2.39 and 2.13, so it has no Abbe number.", "Sunlight (AM1.5G) offers 18.6 mA/cm² above the band gap of 1.84 eV, of which a film 500 nm thick on a mirror, with no reflection at its front, absorbs 14.3 by direct transitions. With only the radiative loss of a perfect absorber with that gap, a film's efficiency would be 20.2%. That is as uncertain as the absorption near the edge.", "The shift exceeds the gap that it corrects, so the strength of the absorption near the edge is uncertain. Where that absorption is strong, the index is uncertain too, even at long wavelengths. In a magnet one shift for all transitions is crude, and those within an ion's own shell, which colour many such crystals, are missing.", "The remaining notes are on the crystal's structure and ground state.", "The crystal's relaxation began in space group Cmce with 26 atoms in the primitive cell, and didn't keep that symmetry.", "The magnetic order is undecided, since the lowest states are too close to rank with confidence.", "The gap depends on the order: in r²SCAN+U and on the same k-points, another state, with opposed spins and no net moment, has a gap that is 0.11 eV wider.", "Against the structure on which the magnetic orders were first compared, the lowest one's relaxation shifts atoms by up to 0.07 Å."]}, "run_times": {"this_property": ["HSE06 single point with band energies (26 atoms, 24 k-points, bands at 3 k-points, spin-polarised): 89 s on 16 vCPUs (AMD EPYC).", "r²SCAN+U single point with independent-particle optics, 2 runs (26 atoms, 160 k-points, spin-polarised): 63 s (1 k-point for the optics, 62 empty bands) and 23 min (97 empty bands) on 16 vCPUs (AMD EPYC).", "Together these used 6.9 vCPU-hours."]}}